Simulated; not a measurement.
{"formula": "Zr4Pd2N", "space_group": "Fd-3m", "property": "plasma frequency and Fermi velocity", "method": {"name": "r²SCAN", "program": "The DFT code and BoltzTraP2 26.3.1", "known_error": "In our tests on 28 metals, its plasma frequencies missed the measured ones by 13% in the median and were mostly too high, most of all in the magnets Fe and FeSn, at 1.7 and 2.6 times the measured."}, "notes": ["BoltzTraP2 interpolated the bands from 120 irreducible k-points. The sums over the Fermi surface are at 300 K, without spin–orbit coupling. The plasma frequency is Drude's, unscreened. All electrons are taken to have one mean free path λ, which isn't calculated. Correlations that make electrons heavier are left out."], "values": {"plasma_frequency_eV": 2.04, "rms_fermi_velocity_1e5_m_per_s": 2.09, "resistivity_times_mean_free_path_1e-16_ohm_m2": 26.2}, "structure": {"origin_choice": 2, "cell": {"a": 12.487}, "sites": [["Zr", "16c", 0, 0, 0], ["Zr", "48f", 0.4441, 0.125, 0.125], ["Pd", "32e", 0.2152, 0.2152, 0.2152], ["N", "16d", 0.5, 0.5, 0.5]], "relaxed_in": "r²SCAN", "starting_structure": "a calculated one from the Materials Project"}, "ground_state": {"method": "r²SCAN", "program": "dft", "energy_above_hull_meV_per_atom": 0, "magnetic_order": "none"}, "notes_on_the_results": {"notes": ["On their own k-mesh, these sums have 0.64 states per eV and atom at the Fermi level."]}, "run_times": {"this_property": ["r²SCAN single point with band energies, 7 runs (28 atoms, 5×5×5 k-mesh): from 16 s (bands at 16 k-points) to 1.9 min (bands at 320 k-points) on 16 vCPUs (AMD EPYC), summing to 6.4 min.", "BoltzTraP2, band interpolation and Boltzmann transport, 4 runs (28 atoms, 16 bands): from 3 s (16 irreducible k-points) to 4 s (120 irreducible k-points) on 4 vCPUs (Intel Xeon), summing to 13 s.", "Together these used 1.7 vCPU-hours."]}}